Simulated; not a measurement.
{"formula": "CuZn2Cl6", "space_group": "C2/c", "property": "magnetic ordering temperature, exchange couplings and magnons", "method": {"name": "r²SCAN+U+rVV10 (U = 3 eV on Cu) fit to collinear orders' energies, with a classical Monte Carlo", "program": "The DFT code and UppASD 6.0.2", "known_error": "Our tests had too few crystals with such spins to give its error."}, "notes": ["These values belong to the calculated collinear order, which may well not be the real one, and another order would have others.", "The couplings are from the energies of collinear orders, with the relaxed crystal held. 16 runs were made, in cells of up to 36 atoms. The k-meshes have 12 to 24 points.", "Without a U, this fit gave KCuF₃ five times its measured temperature, so with spins on Cu its temperatures may be far too high.", "The Curie–Weiss temperature is much rougher than an ordering temperature, and can have the wrong sign where couplings compete.", "A coupling's neighbours are the number of such pairs that an atom of its first site has, on average.", "With the same couplings, quantum spins S would have mean-field and Curie–Weiss temperatures (S + 1)/S times as large as these classical ones.", "With a U the couplings and magnons may still be too strong. Classical spins order too low, which can hide that in the temperature.", "The remaining notes are on the crystal's structure and ground state.", "In our tests on five chlorides and bromides, the gap in r²SCAN with a U was up to 1.5 eV too narrow.", "r²SCAN+U+rVV10 can choose the wrong magnetic order, or give one to a crystal that really has none."], "caution": "The crystal's structure or ground state is in some doubt; see the notes after the results.", "values": {"curie_temperature_K": 1.7, "mean_field_temperature_K": 2.8, "curie_weiss_temperature_K": 2.8, "model_keeps_the_order": true, "magnon_bandwidth_meV": 2.5, "mean_spins_with_what_they_induce_μB": {"Cu": 1.0}, "chief_couplings": [{"pair": "Cu–Cu", "distance_Å": 4.98, "neighbours": 2, "J_meV": 0.2}, {"pair": "Cu–Cu", "distance_Å": 6.23, "neighbours": 2, "J_meV": 0.02}, {"pair": "Cu–Cu", "distance_Å": 6.28, "neighbours": 2, "J_meV": 0.14}, {"pair": "Cu–Cu", "distance_Å": 7.99, "neighbours": 2, "J_meV": 0.01}, {"pair": "Cu–Cu", "distance_Å": 8.56, "neighbours": 2, "J_meV": -0.05}, {"pair": "Cu–Cu", "distance_Å": 8.68, "neighbours": 4, "J_meV": 0.01}, {"pair": "Cu–Cu", "distance_Å": 8.96, "neighbours": 4, "J_meV": 0.02}]}, "structure": {"cell": {"a": 13.221, "b": 11.249, "c": 6.225, "beta": 114.28}, "sites": [["Cu", "4e", 0, 0.1729, 0.25], ["Zn", "8f", 0.1956, 0.4073, 0.3137], ["Cl", "8f", 0.1202, 0.2399, 0.1057], ["Cl", "8f", 0.1201, 0.0945, 0.5961], ["Cl", "8f", 0.1312, 0.423, 0.5974]], "relaxed_in": "r²SCAN+U+rVV10 (U = 3 eV on Cu)", "starting_structure": "a calculated one from the Alexandria database"}, "ground_state": {"method": "r²SCAN+U+rVV10", "program": "dft", "energy_above_hull_meV_per_atom": 50, "magnetic_order": "ferromagnetic", "kind_of_order_is_decided_in_this_method": false}, "notes_on_the_results": {"notes": ["They are fitted to E = −Σ J e·e over pairs of unit vectors, so a positive J favours parallel spins. There are 7 couplings, out to 9.0 Å, which take in those of longer bonds. The fit misses the energies by 0.00 meV per spin, where those energies span 0.60 meV per spin.", "All of one atom's couplings add up to: Cu +0.73 meV.", "In the model this order is stable against every small turn, so no spiral, canting or other order lies lower.", "The magnons are from linear spin-wave theory without anisotropy, and the long waves' energy doesn't go as the square of their wavevector, so no stiffness is given for them.", "The remaining notes are on the crystal's structure and ground state.", "The magnetic order is undecided, since the lowest states are too close to rank with confidence."]}, "run_times": {"this_property": ["r²SCAN+U+rVV10 single point, 16 runs (spin-polarised): from 11 s (18 atoms, 24 k-points) to 47 s (36 atoms, 12 k-points) on 16 vCPUs (Intel Xeon), summing to 7.5 min.", "UppASD, classical Heisenberg Monte Carlo temperature scan with the model's ground state and spin waves (2 spins and 18 couplings per cell, supercells of some thousands of spins): 38 s on 16 vCPUs (AMD EPYC).", "Together these used 2.2 vCPU-hours."]}}